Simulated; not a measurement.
{"formula": "TbHS", "space_group": "P-6m2", "property": "Bader charges", "method": {"name": "r²SCAN, with Bader's analysis of the density", "program": "our DFT code", "known_error": "In our tests on ten compounds of lanthanides with 4f in the core, our DFT code's charge on the lanthanide was 0.03 to 0.08 e higher than VASP's, and no other element's differed by more."}, "notes": ["A Bader charge is not an oxidation state: in a salt it's usually smaller, and in an alloy it also counts how the atoms share the space.", "Our own script averages the atoms' charges, and gives any maximum of the density on a bond between two like atoms of a non-metal or metalloid to those atoms.", "The remaining notes are on the crystal's structure and ground state.", "Tb is calculated as trivalent, with its 4f electrons held in the core, so their moment and levels are left out. Its PAW file is pslibrary's, regenerated with an added f projector that was set by agreement with VASP.", "The gap in r²SCAN is usually too narrow, but the 4f levels that are left out, above all Pr's and Tb's, can really lie inside a wide gap, and make the real one narrower still."], "values": {"mean_charges_e": {"Tb": 1.88, "H": -0.6, "S": -1.28}, "mean_basin_volumes_Å3": {"Tb": 14.9, "H": 7.0, "S": 24.0}}, "structure": {"cell": {"a": 3.757, "c": 3.756}, "sites": [["Tb", "1a", 0, 0, 0], ["H", "1c", "1/3", "2/3", 0], ["S", "1f", "2/3", "1/3", 0.5]], "relaxed_in": "r²SCAN", "starting_structure": "a calculated one from the Open Quantum Materials Database"}, "ground_state": {"method": "r²SCAN", "program": "our DFT code", "energy_above_hull_meV_per_atom": 0, "magnetic_order_without_4f_moments": "none"}, "run_times": {"this_property": ["Our DFT code, r²SCAN single point with Bader charges (3 atoms, 10×10×10 k-mesh): 7 s on 4 vCPUs (Intel Xeon)."]}}